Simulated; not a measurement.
{"formula": "TeO3", "space_group": "R-3c", "property": "point defect", "of": {"defect": "Nb on Te's site"}, "method": {"name": "HSE06 supercell at one k-point, with the atoms held where r²SCAN left them after a search in PBEsol, and corrected for its size", "program": "VASP 6.6.1, with our DFT code for the band gap and the permittivities, and pydefect 0.10.1 for the correction", "known_error": "Only two deep acceptors' levels were checked, which were 0.06 and 0.13 eV deeper than measured; it binds localised holes less deeply than our study in r²SCAN, by up to 2 eV in the widest gaps."}, "notes": ["Charges from +3 to −1 were calculated, in a supercell of 64 atoms whose images lie 9.9 Å apart. There, at one mean-value k-point, away from Γ, VASP relaxed 18 defect structures with PBEsol, and then, with r²SCAN, the best at each charge that the defect held. A relaxation stops, often at its first step in the second functional, once it is predicted to gain under 4 meV more in the first or 8 meV in the second, and that gain is counted. One that runs out of steps may have up to 50 meV left. The size correction (after Kumagai and Oba) uses a static permittivity of 11.6 to 14.7 by axis.", "Where Nb has a partly filled d or f shell, its levels are less sure, since its structures and spins are r²SCAN's, and a hybrid too can misplace such a shell.", "This Nb has no valence electron left to give once the defect's charge is −1, so at +3 the further holes are on the host's atoms, some of which may have formed a new bond. Only the nearest neighbours are listed, so longer bonds may be left out.", "The remaining notes are on the crystal's structure and ground state.", "The gap in r²SCAN is typically 20 to 30% too narrow, by our tests."], "caution": "Some of these results are doubtful; see the notes after them.", "structure": {"cell": {"a": 4.945, "c": 13.079}, "sites": [["Te", "6b", 0, 0, 0], ["O", "18e", 0.3644, 0, 0.25]], "relaxed_in": "r²SCAN", "starting_structure": "a measured one from the Crystallography Open Database"}, "values": {"host_band_gap_eV": 2.93, "stable_charges": null, "transition_levels": [{"charges": "+3/+2", "above_valence_band_eV": 0.88, "below_conduction_band_eV": 2.05}, {"charges": "+2/0", "above_valence_band_eV": null, "below_conduction_band_eV": null}, {"charges": "0/-1", "above_valence_band_eV": 1.08, "below_conduction_band_eV": 1.85}]}, "ground_state": {"method": "r²SCAN", "program": "our DFT code", "energy_above_hull_meV_per_atom": 0, "magnetic_order": "none"}, "notes_on_the_results": {"notes": ["VASP then ran HSE06 on five of the defect's structures and on the perfect cell, with the atoms held. Those are the states that were stable in r²SCAN or might become so, and the hybrid hasn't tested any other charge. The valence-band top is the perfect cell's highest level, moved by r²SCAN's step from its k-point to the true top, and the gap of 2.9 eV is HSE06's by our DFT code. These values leave out spin–orbit coupling, which hardly changes the ground state's gap.", "The study in r²SCAN has these doubts. The closed shell at a charge of +1 came out unstable beside a stable open one, from whose structure it wasn't started. So a lower form or spin of it may have been missed, and its energy and levels aren't settled. By this method a hole also traps itself in the perfect crystal, by 0.48 eV, so no more than the rest of its depth binds it to the defect. The hybrid ran only on its structures, so a level beside a charge of +1 isn't settled here either.", "As the Fermi level rises through the gap, the defect's charge seems to go from +3 to +2, then 0, then −1. (+3/+2) lies 0.88 eV above the valence-band top and 2.05 eV below the conduction-band bottom. (+2/0) isn't settled, and came out 0.91 eV above the valence-band top and 2.02 eV below the conduction-band bottom. It takes more than one electron at once (negative U), and there the charge +1 lies 0.47 eV higher. (0/−1) lies 1.08 eV above the valence-band top and 1.85 eV below the conduction-band bottom.", "Counting from the valence-band top, the study from r²SCAN's energies, in the same gap, has (+3/+2) at 0.81 eV; (+2/0) unsettled at 0.92 eV; (0/−1) at 1.18 eV. That study's energy at a charge of 0 isn't plain r²SCAN's, whose self-interaction tends to spread a carrier. The trapped hole's energy is taken from its orbital, as calculated in the same structure without that carrier. Not all of that study's levels are settled.", "At a charge of −1, it has 6 O at 1.98 Å, where Te had 6 O at 1.92 Å. At a charge of 0, with one unpaired electron and 76% of the atoms' spin on one O, it has 6 O at 1.88 to 2.22 Å, where Te had 6 O at 1.92 Å. At a charge of +2, with one unpaired electron and 63% of the atoms' spin on one O, it has 6 O at 1.85 to 2.23 Å, where Te had 6 O at 1.92 Å, and lies 0.4 Å off the site, and one O atom has moved 1.2 Å off its site. At a charge of +3, it has 5 O at 1.81 to 2.20 Å, where Te had 6 O at 1.92 Å, and lies 0.4 Å off the site, and one O atom has moved 1.8 Å off its site.", "At a charge of +2, HSE06 leaves a force of 1.9 eV/Å, net of any in the perfect cell, on an atom, so that state might gain up to some tenths of an eV by relaxing. With self-interaction taken out, the study in r²SCAN traps a hole 1.18 eV from the valence-band top, at a charge of 0. Methods can differ by half an eV or more on such a carrier, even on one structure.", "HSE06 often makes so wide a gap too narrow, by a few tenths of an eV or, in the widest, by over 2 eV, so levels may lie further from one edge or both than is given, and one just inside the true gap may be missed."]}, "run_times": {"this_property": ["Our DFT code, r²SCAN single point (8 atoms, 100 k-points): 5 s on 4 vCPUs (AMD EPYC).", "Our DFT code, HSE06 single point with band energies (8 atoms, 100 k-points, bands at 2 k-points): 22 s on 16 vCPUs (AMD EPYC).", "Our DFT code, r²SCAN single point with band energies (8 atoms, 6×6×6 k-mesh, bands at 4 k-points): 5 s on 4 vCPUs (AMD EPYC).", "Our DFT code, r²SCAN DFPT Γ-point phonons, permittivity and Born charges with their ground state (8 atoms, 196 k-points, 196-point k-mesh for the density and further k-points of its own for the field's response): 22 s on 16 vCPUs (AMD EPYC).", "pydefect, finite-size charge corrections, 27 runs: 2 to 5 s each on 4 vCPUs (AMD EPYC), summing to 68 s.", "Its runs, timed or not, include those on the perfect crystal, and the semilocal search for the defect's structures."]}}